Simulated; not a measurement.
{"formula": "C16H11BrO2", "space_group": "P-1", "property": "orbital make-up of the electronic states", "method": {"name": "r²SCAN+rVV10, with Löwdin's projections of the states", "program": "our DFT code", "known_error": "In our tests on 61 crystals, our DFT code and VASP agreed within 0.05 eV on a centre and 1 point on a share nine times in ten, but another choice of orbitals often changes a share by 10 to 60% of itself, and typically moves a centre by 0.1 eV, or by 0.3 for an early metal's d and 0.7 for a metal's p."}, "notes": ["Our DFT code projects the states on free atoms' orbitals, made orthogonal by Löwdin's method, and our own script averages over energy, so counts and shares are approximate.", "A shell's centre is the mean energy of the middle 80% of its filled states, over all its element's atoms, and its marks are the means around their 10% and 90% points. Its count includes its share of the bonds, so a formally empty shell has one too.", "What a shell has below the lowest energy that is counted, as in the 2s bands of N, O and F, is left out, so its count can be short.", "Energies are from the valence-band top, and states are counted down to −12 eV. A shell may have gaps between its marks, so its centre is a mean and needn't be a level. Weight in a distant band can pull a mark far out, and the centre too.", "The shares of the highest filled and the lowest empty state are means over any states that are degenerate with them. Those within 0.3 eV can differ, since a flatter band nearby can outweigh that state.", "The rest of the states lies in shells that aren't named, such as most elements' outer s, or in no orbital, as between the atoms.", "These states are calculated without spin–orbit coupling, which would split Br 4p.", "The remaining notes are on the crystal's structure and ground state.", "In a crystal of molecules, the gap in r²SCAN+rVV10 was typically 35 to 45% narrower than by G₀W₀ in our tests."], "values": {"filled_shells": {"C 2p": {"electrons_per_atom": 2.8, "centre_eV": -5.1, "lower_mark_eV": -9.7, "upper_mark_eV": -1.3}, "H 1s": {"electrons_per_atom": 0.7, "centre_eV": -5.92, "lower_mark_eV": -9.8, "upper_mark_eV": -3.4}, "O 2p": {"electrons_per_atom": 4.5, "centre_eV": -4.55, "lower_mark_eV": -9.2, "upper_mark_eV": -1.5}, "Br 4p": {"electrons_per_atom": 5.0, "centre_eV": -2.73, "lower_mark_eV": -5.8, "upper_mark_eV": -1.2}}, "shares_within_0.3_eV_of_the_valence_band_top_percent": {"C 2p": 82, "O 2p": 13, "H 1s": 3, "Br 4p": 1, "the rest": 1}, "shares_within_0.3_eV_of_the_conduction_band_bottom_percent": {"C 2p": 78, "O 2p": 17, "H 1s": 1, "the rest": 4}, "shares_of_the_highest_filled_state_percent": {"C 2p": 84, "O 2p": 12, "H 1s": 2, "Br 4p": 1, "the rest": 1}, "shares_of_the_lowest_empty_state_percent": {"C 2p": 76, "O 2p": 17, "H 1s": 2, "the rest": 5}}, "structure": {"cell": {"a": 7.406, "b": 8.113, "c": 11.174, "alpha": 90.32, "beta": 96.6, "gamma": 114.86}, "sites": [["C", "2i", 0.0648, 0.3106, 0.4005], ["C", "2i", 0.0858, 0.8325, 0.4239], ["C", "2i", 0.0987, 0.1782, 0.6296], ["C", "2i", 0.0997, 0.7669, 0.5372], ["C", "2i", 0.1173, 0.1109, 0.7533], ["C", "2i", 0.1735, 0.2544, 0.8526], ["C", "2i", 0.1848, 0.4236, 0.8438], ["C", "2i", 0.2477, 0.3193, 0.4538], ["C", "2i", 0.2379, 0.5423, 0.9496], ["C", "2i", 0.2482, 0.7191, 0.9474], ["C", "2i", 0.2683, 0.2958, 0.0685], ["C", "2i", 0.2646, 0.2534, 0.5669], ["C", "2i", 0.283, 0.4794, 0.0614], ["C", "2i", 0.3024, 0.8284, 0.0526], ["C", "2i", 0.3406, 0.5921, 0.1672], ["C", "2i", 0.3504, 0.7655, 0.1628], ["H", "2i", 0.024, 1.0019, 0.2308], ["H", "2i", 0.0508, 0.3601, 0.3116], ["H", "2i", 0.1548, 0.4689, 0.756], ["H", "2i", 0.2177, 0.8953, 0.3783], ["H", "2i", 0.2314, 0.0574, 0.7616], ["H", "2i", 0.2151, 0.7696, 0.8619], ["H", "2i", 0.3087, 0.9641, 0.0506], ["H", "2i", 0.3773, 0.3753, 0.4055], ["H", "2i", 0.3778, 0.5397, 0.2507], ["H", "2i", 0.3963, 0.8545, 0.2439], ["H", "2i", 0.4073, 0.2567, 0.6057], ["O", "2i", 0.2113, 0.191, 0.9613], ["O", "2i", 0.2994, 0.225, 0.1592], ["Br", "2i", 0.3539, 0.7893, 0.612]], "relaxed_in": "r²SCAN+rVV10", "starting_structure": "a measured one from the Crystallography Open Database"}, "ground_state": {"method": "r²SCAN+rVV10", "program": "our DFT code", "energy_above_hull_meV_per_atom": 206, "magnetic_order": "none"}, "run_times": {"this_property": ["Our DFT code, r²SCAN+rVV10 single point with density of states (60 atoms, 48 k-points, 360-point k-mesh for the density of states): 4.5 min on 16 vCPUs (Intel Xeon)."]}}